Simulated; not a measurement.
{"conductor": "CoSi2 (fluorite)", "space_group": "Fm-3m (225)", "shape": "a free-standing (111) film with both faces ending in Si that, as cut, lies 0.77 Å above the next layer, of Co", "atoms_in_the_bare_cut's_repeat": "Co4Si8", "nominal_thickness_nm_at_r²SCAN's_lattice": 1.23, "series": ["The (111) films of CoSi2 (fluorite) with both faces ending in Si that, as cut, lies 0.77 Å above the next layer, of Co", "Conductors' bare films of about 1.15 nm in thickness"], "about": "The ballistic conductance counts the channels that are open along the current, with the atoms at rest. It's the most that this perfect periodic structure could pass, with ideal contacts, and isn't a resistivity: a real line conducts far less once it's longer than a mean free path, and roughness can scatter its surface's states most.", "method": "Plane-wave PAW DFT in VASP, in r²SCAN, PBEsol and RPBE, at 450 eV, with the datasets Si and Co, about 15 Å of vacuum and no dipole correction. The structure is r²SCAN's, and in PBEsol and RPBE it's scaled evenly to that method's own bulk volume, without being relaxed again. The self-consistent run, which gives the work function, has a Gaussian smearing of 0.06 eV, and k-points that span 60 Å or more. In its fixed potential we took the bands and their slopes at 403 k-points in r²SCAN, on a mesh that is 2 times as fine near the Fermi level. Our own script then continued each level linearly across its cell of that mesh, found the chemical potential at 300 K, and averaged the number of open channels over the electrons' energies. The bulk's values are calculated likewise, along the same direction. The nominal thickness is that of a layer that holds the conductor's atoms at the bulk's mean volume for an atom. The excess energy is at 0 K, over as much of the bulk crystal as its atoms make. 1 fΩ m² is 10⁻¹⁵ Ω m², and one quantum is 77.5 µS.", "structure_found_by": "It's a flat cut through the crystal. It keeps r²SCAN's bulk lattice along its plane, in the shortest repeat. PBEsol relaxed all its atoms, both as cut and from a shaken start with no symmetry. The shaken one ended no lower, to within 5 meV, so r²SCAN then relaxed the other. Longer repeats and other packings weren't searched, so it needn't be the lowest form, and a real film might reconstruct or break up. r²SCAN's relaxation has 0.1 eV of smearing, and k-points that span 40 Å or more. With those it also tried a start with parallel moments and one with mixed signs. No moment of 0.1 μB stayed that lowers the cell by 3 meV, so the final runs start with no spin.", "tests": "Our sums gave free electrons' exact conductance within 1% in one, two and three dimensions, but they can miscount at a node or a small gap, usually upwards, unless the mesh there is very fine. Several metals' bulk conductances are within about 1% of those that a second code, our DFT code, gave by another method, and CoSi's and CuAl2's within 3%. A finer mesh moved most tested bulks' by at most about 1%. In seven films, of Cu, Ru, Mo, NiAl, MoP, CoSi and NbAs, a cutoff of 600 eV, 5 Å more vacuum, denser k-points or a finer mesh for the bands moved r²SCAN's conductance by at most 1.1%, its excess energy by 0.4% and its work function by 0.03 eV (0.7%). ", "lab_check": "The conductance hasn't been checked against measurements. The work functions missed our check, on 24 clean faces of ten elements, in films of 1.5 nm or more, against Derry, Kern and Worth's recommended values (as arXiv:1902.07811 quotes them). On average r²SCAN's were 0.28 eV (5.9%) off, PBEsol's 0.20 eV (4.2%) and RPBE's 0.41 eV (8.7%), mostly too low, where our mark was 5%. Their changes between faces were 38 to 43% off, against a mark of 35%, though about 89% had the right sign.", "results": {"r²SCAN": {"ballistic_conductance_along": {"[10-1]": {"in_quanta_of_2e2_over_h_per_nm_of_width": 13.6, "per_area_of_the_cross_section_per_fOhm_m2": 0.859, "the_bulk's_per_fOhm_m2": 0.799, "over_the_bulk's": 1.08, "quanta_with_the_chemical_potential_shifted_by_eV": {"-0.2": 13.6, "-0.1": 13.7, "+0.1": 12.3, "+0.2": 10.4}, "conductivity_over_the_bulk's_if_all_states_had_one_lifetime": 0.844}, "[1-21]": {"in_quanta_of_2e2_over_h_per_nm_of_width": 13.5, "per_area_of_the_cross_section_per_fOhm_m2": 0.854, "the_bulk's_per_fOhm_m2": 0.812, "over_the_bulk's": 1.05, "quanta_with_the_chemical_potential_shifted_by_eV": {"-0.2": 13.4, "-0.1": 13.5, "+0.1": 12.3, "+0.2": 10.6}, "conductivity_over_the_bulk's_if_all_states_had_one_lifetime": 0.844}}, "density_of_states_at_the_chemical_potential_per_eV_and_atom_of_the_conductor": 0.59, "the_bulk's_density_of_states": 0.32, "work_function_eV": 5.17, "excess_energy_eV_per_atom": 0.215, "excess_energy_per_nominal_surface_J_m2": 1.69}, "PBEsol": {"lengths_scaled_by": 0.9999, "ballistic_conductance_along": {"[10-1]": {"in_quanta_of_2e2_over_h_per_nm_of_width": 13.6, "per_area_of_the_cross_section_per_fOhm_m2": 0.86, "the_bulk's_per_fOhm_m2": 0.804, "over_the_bulk's": 1.07, "quanta_with_the_chemical_potential_shifted_by_eV": {"-0.2": 13.7, "-0.1": 13.8, "+0.1": 12.0, "+0.2": 10.1}, "conductivity_over_the_bulk's_if_all_states_had_one_lifetime": 0.836}, "[1-21]": {"in_quanta_of_2e2_over_h_per_nm_of_width": 13.5, "per_area_of_the_cross_section_per_fOhm_m2": 0.855, "the_bulk's_per_fOhm_m2": 0.819, "over_the_bulk's": 1.04, "quanta_with_the_chemical_potential_shifted_by_eV": {"-0.2": 13.5, "-0.1": 13.6, "+0.1": 12.1, "+0.2": 10.3}, "conductivity_over_the_bulk's_if_all_states_had_one_lifetime": 0.836}}, "density_of_states_at_the_chemical_potential_per_eV_and_atom_of_the_conductor": 0.621, "the_bulk's_density_of_states": 0.337, "work_function_eV": 5.07, "excess_energy_eV_per_atom": 0.22, "excess_energy_per_nominal_surface_J_m2": 1.73}, "RPBE": {"lengths_scaled_by": 1.0134, "ballistic_conductance_along": {"[10-1]": {"in_quanta_of_2e2_over_h_per_nm_of_width": 13.5, "per_area_of_the_cross_section_per_fOhm_m2": 0.838, "the_bulk's_per_fOhm_m2": 0.783, "over_the_bulk's": 1.07, "quanta_with_the_chemical_potential_shifted_by_eV": {"-0.2": 13.5, "-0.1": 13.6, "+0.1": 11.9, "+0.2": 9.96}, "conductivity_over_the_bulk's_if_all_states_had_one_lifetime": 0.84}, "[1-21]": {"in_quanta_of_2e2_over_h_per_nm_of_width": 13.4, "per_area_of_the_cross_section_per_fOhm_m2": 0.834, "the_bulk's_per_fOhm_m2": 0.798, "over_the_bulk's": 1.04, "quanta_with_the_chemical_potential_shifted_by_eV": {"-0.2": 13.4, "-0.1": 13.4, "+0.1": 12.0, "+0.2": 10.2}, "conductivity_over_the_bulk's_if_all_states_had_one_lifetime": 0.84}}, "density_of_states_at_the_chemical_potential_per_eV_and_atom_of_the_conductor": 0.641, "the_bulk's_density_of_states": 0.354, "work_function_eV": 4.93, "excess_energy_eV_per_atom": 0.173, "excess_energy_per_nominal_surface_J_m2": 1.33}}, "agreement_on_the_conductance_per_area": {"[10-1]": {"range_across_methods_as_percent_of_their_mean": 3, "it_is": "above the bulk's in every method"}, "[1-21]": {"range_across_methods_as_percent_of_their_mean": 2, "it_is": "above the bulk's in every method"}}, "inside_the_film": {"about": "In r²SCAN. The shares of the conductance along [10-1] weigh each state by its projections on the atoms' spheres, which favour d orbitals.", "layers": 12, "spacings_of_the_top_layers_in_the_bulk_and_here_A": [[0.767, 0.652], [0.767, 0.751], [1.534, 1.533]], "percent_of_the_conductance_by_layer_from_the_top": [["Si", 4.1], ["Co", 21.2], ["Si", 2.9], ["Si", 2.2], ["Co", 17.3], ["Si", 2.4], ["Si", 2.4], ["Co", 17.3], ["Si", 2.2], ["Si", 2.9], ["Co", 21.2], ["Si", 4.1]]}, "structure_in_r²SCAN": {"repeat_A": [[3.757, 0.0, 0.0], [1.8785, 3.2536, 0.0]], "currents'_directions": {"[10-1]": [1.0, 0.0, 0.0], "[1-21]": [0.0, -1.0, 0.0]}, "atoms_A": [["Si", 3.757, 2.169, 7.627], ["Co", 1.878, 1.085, 8.278], ["Si", 0.0, 0.0, 9.029], ["Si", 1.878, 1.085, 10.562], ["Co", 0.0, 0.0, 11.334], ["Si", 3.757, 2.169, 12.064], ["Si", 0.0, 0.0, 13.636], ["Co", 3.757, 2.169, 14.366], ["Si", 1.878, 1.085, 15.138], ["Si", 3.757, 2.169, 16.671], ["Co", 1.878, 1.085, 17.422], ["Si", 0.0, 0.0, 18.073]]}, "run_times": ["r²SCAN relaxation of a bulk crystal, in VASP, 2 runs (3 atoms): 20 to 49 s each on 16 vCPUs (AMD EPYC).", "r²SCAN bands of a bulk crystal, in VASP (3 atoms): 301 s on 32 vCPUs (AMD EPYC).", "PBEsol relaxation of a bulk crystal, in VASP, 2 runs (3 atoms): 12 to 26 s each on 16 vCPUs (AMD EPYC).", "PBEsol bands of a bulk crystal, in VASP (3 atoms): 138 s on 32 vCPUs (AMD EPYC).", "RPBE relaxation of a bulk crystal, in VASP, 2 runs (3 atoms): 9 to 20 s each on 16 vCPUs (AMD EPYC).", "RPBE bands of a bulk crystal, in VASP (3 atoms): 169 s on 32 vCPUs (AMD EPYC).", "PBEsol relaxation of a film, in VASP, 2 runs (12 atoms): 98 to 425 s each on 16 vCPUs (Intel Xeon).", "r²SCAN relaxation of a film, in VASP (12 atoms): 763 s on 16 vCPUs (AMD EPYC).", "r²SCAN single point of a film, in VASP, 2 runs (12 atoms): 314 to 496 s each on 16 vCPUs (AMD EPYC).", "r²SCAN bands of a film, in VASP (12 atoms): 2,251 s on 16 vCPUs (AMD EPYC).", "r²SCAN single point of a bulk crystal, in VASP (3 atoms): 129 s on 16 vCPUs (AMD EPYC).", "PBEsol bands of a film, in VASP (12 atoms): 676 s on 16 vCPUs (AMD EPYC).", "PBEsol single point of a bulk crystal, in VASP (3 atoms): 29 s on 16 vCPUs (AMD EPYC).", "RPBE bands of a film, in VASP (12 atoms): 751 s on 16 vCPUs (AMD EPYC).", "RPBE single point of a bulk crystal, in VASP (3 atoms): 45 s on 16 vCPUs (AMD EPYC)."]}